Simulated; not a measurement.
{"formula": "Ti4Nb4Ir", "space_group": "I4/mmm", "property": "orbital make-up of the electronic states", "method": {"name": "r²SCAN, with Löwdin's projections of the states", "program": "our DFT code", "known_error": "In our tests on 61 crystals, our DFT code and VASP agreed within 0.05 eV on a centre and 1 point on a share nine times in ten, but another choice of orbitals often changes a share by 10 to 60% of itself, and typically moves a centre by 0.1 eV, or by 0.3 for an early metal's d and 0.7 for a metal's p."}, "notes": ["Our DFT code projects the states on free atoms' orbitals, made orthogonal by Löwdin's method, and our own script averages over energy, so counts and shares are approximate.", "A shell's centre is the mean energy of the middle 80% of its filled states, over all its element's atoms, and its marks are the means around their 10% and 90% points. Its count includes its share of the bonds, so a formally empty shell has one too.", "Energies are from the Fermi level, and states are counted down to −12 eV, or −17 for Ti 3d and Nb 4d. A shell may have gaps between its marks, so its centre is a mean and needn't be a level. Weight in a distant band can pull a mark far out, and the centre too.", "Densities of states are of both spins, and are converged to about 5%, except beside narrow peaks and in dips. Those at the Fermi level are averaged over about 0.1 eV, so beside a steep edge they take in its tail.", "The rest of the states lies in shells that aren't named, such as most elements' outer s, or in no orbital, as between the atoms. Most metals' empty p shells aren't projected on, so their neighbours' counts and shares take in part of that weight.", "These states are calculated without spin–orbit coupling, which would split Ir 5d."], "structure": {"cell": {"a": 9.758, "c": 3.184}, "sites": [["Ti", "8h", 0.3414, 0.3414, 0], ["Nb", "8i", 0.3341, 0, 0], ["Ir", "2a", 0, 0, 0]], "relaxed_in": "r²SCAN", "starting_structure": "a calculated one from the Alexandria database"}, "values": {"filled_shells": {"Ti 3d": {"electrons_per_atom": 2.8, "centre_eV": -1.42, "lower_mark_eV": -3.6, "upper_mark_eV": -0.2}, "Nb 4d": {"electrons_per_atom": 4.4, "centre_eV": -1.65, "lower_mark_eV": -3.3, "upper_mark_eV": -0.3}, "Ir 5d": {"electrons_per_atom": 8.0, "centre_eV": -3.39, "lower_mark_eV": -4.3, "upper_mark_eV": -1.8}}, "states_at_the_fermi_level_per_eV_per_atom": 1.39, "mean_states_per_eV_per_atom_in_ranges_from_the_fermi_level": {"−1.5 to 0 eV": 1.32, "−0.3 to 0 eV": 1.43, "0 to 0.3 eV": 1.23, "0 to 1.5 eV": 0.82}, "shares_at_the_fermi_level_percent": {"Ti 3d": 44, "Nb 4d": 38, "Ir 5d": 3, "the rest": 15}, "states_at_the_fermi_level_per_eV_per_atom_of_its_element": {"Ti 3d": 1.38, "Nb 4d": 1.18, "Ir 5d": 0.4}}, "ground_state": {"method": "r²SCAN", "program": "our DFT code", "energy_above_hull_meV_per_atom": 41, "magnetic_order": "none"}, "notes_on_the_results": {"notes": ["Within 1.5 eV of the Fermi level the density of states, per eV and atom and averaged over about 0.1 eV, is highest (1.55) at −0.55 eV. It stays above half of that from −1.68 to +0.53 eV, which reaches beyond those 1.5 eV. Within 1.5 eV of the Fermi level it is lowest (0.42) at +0.95 eV."]}, "run_times": {"this_property": ["Our DFT code, r²SCAN single point with density of states (9 atoms, 12×12×12 k-mesh, 22×22×22 k-mesh for the density of states): 51 s on 16 vCPUs (AMD EPYC)."]}}